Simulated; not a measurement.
{"film": "Co", "face": "Co(0001)", "precursor": "Co(acac)2", "co_reactants": ["N2O"], "abbreviations": {"Hacac": "acetylacetone (enol), C5H8O2", "acac": "acetylacetonate, C5H7O2"}, "about": "A calculated cycle of thermal atomic layer deposition (ALD), in growth on one face of the film itself, so it says nothing of nucleation on another material. Its values are calculated, and use a measurement only where they say so. The precursor and the process may never have been tried, and volatility wasn't calculated. * marks an adsorbed species, (g) a gas and (s) a solid. Formulas show which atoms are joined, and no multiple bonds.", "caveat": "In rev-vdW-DF2's tests of this slab with Cl, CO and an adatom, a finer k-mesh than the energies' moved an energy of adsorption by up to 0.02 eV (1.2%), a wider cell (where the site was the same) by 0.01 eV (0.7%), and more held layers by 0.02 eV (0.9%), where the percentages are of those energies' mean size. r²SCAN+rVV10 makes the clean slab a stronger magnet than rev-vdW-DF2 does (1.80 μB an atom against 1.67), and can stand apart on it: counted from CH₄ and H₂, it puts a C atom 0.67 eV higher, against at most 0.13 on the pure metals without spin.", "series": ["Thermal ALD on Co(0001) with N2O, in which the metal's precursor changes", "Thermal ALD on Co(0001) from Co(acac)2, in which the co-reactant changes", "Thermal ALD from Co(acac)2 and N2O, in which the film or its face changes"], "conditions": "Co(acac)2 at 10 Pa for 2 s, then N2O at 100 Pa for 10 s, each followed by 5 s in vacuum.", "method": {"slab": "The slab was cut from the crystal at rev-vdW-DF2's lattice (a = 2.478, c = 4.003 Å), and is 6.0 Å thick, with its lowest 50% of atoms held. It's a magnet in rev-vdW-DF2, with up to 1.7 μB on an atom, and the learned potentials that proposed its structures take no spin.", "dft": "Plane-wave PAW DFT in our DFT code. Each adsorbed fragment and each step was calculated alone on a slab about 11 to 14 Å wide. Learned potentials proposed poses and paths, and rev-vdW-DF2 gave the structures and the adsorbates' harmonic vibrations. r²SCAN+rVV10, optB88-vdW and RPBE are single points on those. optB88-vdW is close kin to rev-vdW-DF2, so their agreement shows little. RPBE has no dispersion, and can leave a molecule unbound on those structures, which acts as a false barrier to its landing, so its kinetics means little for bulky precursors.", "network": "The steps were listed by rule: the loss of each ligand, the scissions of small fragments, chosen transfers of H and of ligands, and the ways to volatile products. A step outside that list may be faster. A metal complex or silane that any of our cycles doses is taken only in the pose in which it lands, even where a step makes it on the face. Some have a form that is lower by 0.2 to about 2 eV, so such a step can be far too slow. A larger ligand breaks down only by the one or two routes that a rough search with the learned potential PET-MAD found easiest, and takes H in one order. That choice matters: for one Ru precursor, adding other cycles' carbon fragments cut the growth 7 to 600 times, and the precursor's own deposition thousands of times.", "rates": "Harmonic transition-state theory, on the adsorbates' own modes less a saddle's lowest, with those under 50 cm⁻¹ raised to that, and ideal gases with their full entropy. There's no tunnelling, and equivalent paths count once. Diffusion and a molecule's landing in its adsorbed state are assumed to have no barrier. An atom joins or leaves a solid, with no barrier, as a bare adatom. On a flat face a lone one usually lies well above the solid, so the last ligand may leave more easily at a real step or island. A metal atom can also do so with one of the face's O, as at a kink, and in a further run with one halogen. Either can give etching, which may or may not be real. Where DFT's layers of a compound film's own elements, or of Al or Zn, gather into islands, atoms also pass straight between those and the solids, which can speed etching as well as growth, though a step's values are a lone adatom's. Other atoms first have to leave theirs.", "simulation": "Our own mean-field rate equations, with 15 sites a nm² and nothing fitted to measurements, ran from the clean face for up to 100 cycles. Residues can go on building up for thousands, so even a growth that isn't marked as still changing may later fall, or stop. By-products never return, one with a metal, Si or B but no C or H leaves no faster than its vapour pressure in that functional allows (where it isn't also a reactant, and the calculated solids and 100 Pa of O2 can make it up; RPBE's is often many powers of ten above the others', and can give false etching), and the face keeps its structure. In a cycle, residues stay on top and block the face, and a solid that their chemical potentials favour is only noted. The precursor was also run by itself, on the steps that all its cycles on this face share, and once more with its metal's carbides, nitrides, oxides and phosphides free to grow and one atomic layer of the film within reach. Any carbon of its own can also become graphite, with no barrier, in a third such run, and in no other. In those three its own O, and its N except on a nitride, are crowded as its other fragments are. No other solid has a surface of its own, so the model can miss the growth of an oxide that ends a real window. The cycles ended sooner only where they repeated exactly, or were very slow to integrate. Any others are marked as still changing if their deposit varied by over 5% plus 0.005 atoms a nm² in the last 30, unless they swing. A swing's mean can depend on the time steps. Bare foreign adatoms that are under 1e-20 a site name no solid, unless the face also holds islands of them, or bare carbon chains.", "crowding": "A fragment's binding weakens as in DFT's layers of it, or of one with the same two or more atoms other than H, and steeply beyond the densest, which a small cell can make too sharp for a large ligand. Any other, and NH3, is raised by the layer's spreading pressure times its van der Waals footprint, and if it's volatile by at most its binding. Any attraction in DFT's layers is left out, unless single atoms gather into islands. A gas with a calculated vapour pressure counts as volatile above 1e-4 Pa, a sharp switch that can itself start or stop the growth. Only this cycle's own layers lend their curves, so another cycle on this face may crowd the same fragment differently. A molecule that may lie on top of the layer takes almost no room, so one that evaporates slowly can pile up past a layer. A metal complex's saddle is raised as its reactants are, and any other by the mean of its two sides. There are no hydrogen bonds between unlike species, so NH3 and H2O are hindered too much. In 5678 of our rev-vdW-DF2 calculations of a fragment or a saddle in a layer of another, made after this rule was chosen, the mean rise was 0.52 eV, and 0.80 eV by this rule, whose mean error was 0.50 eV (77% of the rises' mean size). 40% of those layers were of O, CO, Cl or F, and 75% on pure metals. A full layer can jam, since a step's products need their whole size in it, which can give a false lack of growth. Growth can be very sensitive to those sizes: making one residue 7% smaller cut one cycle's a hundredfold, and giving fragments that differ only in H their own sizes, in place of one, moved some onsets by over 200 K, in several functionals alike. The model also assumes that H crowds only H, that bare metal atoms crowd only each other, that a co-reactant's own O, N, halogen, Si, B, Al or Zn species crowd only each other (but for O beside a halide or oxide precursor), and that all the rest crowd each other. In DFT's layers those groups do crowd each other. The assumption stands in for a real layer's defects and for reactions on top of it, so the groups' amounts can add up to more than a real face holds. One further run has a single group. Where a layer was calculated in two cells, and its lone fragment binds more strongly in the wider one than in the narrower, that gain is left out, as is any smaller repulsion."}, "checks_against_measurements": ["This model missed our pass mark against published processes (70% of each outcome right, and temperatures within 50 K, better than guessing their median and 75% in order). So did an earlier version, whose cases guided its changes. It ran at its own doses, on flat faces, and is fitted to no case, but wasn't built blind to any. Growth counted, self-limited or not, at any temperature that the paper tried, unless one foreign solid stayed favoured. The figures are rev-vdW-DF2's. Its new cases are too few for a pass. Of 6 processes that grew the metal, it grew it in 3, but all of those are just old cases with one more dose. In 6 that grew an oxide or a nitride, it grew no metal, but nothing else either. For 7 precursors, its temperatures of decomposition were a mean 219 K from the published ones (42% of the absolute temperature; +162 K with its sign), or 120 K (23%; +40 K) if their carbon can become graphite, against 85 K for guessing their median. Many of the published ones are only upper bounds, and one is disputed. On the old cases, which are no test of the changes, it grew the metal in 19 of the 24 that did (RPBE in 4, and rev-vdW-DF2 in 2 if every adsorbate crowds every other), and wrongly in 3 of the 11 that didn't. It was off by 78 K (16%; +58 K) in 18 lowest reported temperatures of growth, against 47 K for guessing, and by 267 K (50%; +255 K) in 8 of decomposition, or 126 K (24%; +37 K) with graphite, against 86 K. Temperatures outside 50 to 650 °C count as those ends, and without graphite 9 of the 15 precursors didn't decompose below 650 °C. Most of the processes that grew the metal burn the ligands of Ru, Rh or Ir, and none confirms the model's growth from a chloride, or of a silicide or an aluminide.", "The model also missed our pass mark on published processes for Co, Cu, Ni, Pt, W and four nitrides, with no silicide or aluminide among them. They were listed beforehand, but the model was then changed after runs on closely related cycles, and a few weren't calculated. In rev-vdW-DF2 it grew the metal in 13 of 15 that did (7 if every adsorbate crowds every other, and 4 in RPBE), though two of those were only a Cu precursor's own decomposition. The count stayed at 13 until more of nitrogen's steps were added, which made it 14, but that came after these results had been seen, so the gain is no test. It grew the metal in just 2 of 12 more that had been set aside as poorer tests. It grew a conducting nitride in 2 of 10 that did, and only from 450 °C. Of 28 that gave an oxide, another nitride or nothing, it wrongly grew the conductor in 11 (4 with that crowding), and nothing in 14. With O₂ or O₃ as the only co-reactant, all 12 processes of Co, Cu, Ni and W really gave oxides, but it gave the metal in 7. It was off by a mean 122 K (23% of the absolute temperature; +89 K with its sign) in 11 lowest reported temperatures of growth, most of all on the nitrides, against 79 K for guessing their median. In 11 temperatures of decomposition, many only bounds and none on Cu or Ni, it was off by 264 K (51%; +264 K), or 135 K (26%; +84 K) with graphite, against 66 K. Those figures count as 650 °C the 2 that didn't grow below that, and the 7 that didn't decompose (1 with graphite).", "Against the tabulated enthalpies of 26 whole reactions of 12 precursors (halides, carbonyls and RuO₄), for each molecule of precursor, the mean absolute error was 1.57 eV (47% of the mean size) in rev-vdW-DF2, 1.59 (47%) in r²SCAN+rVV10, 1.94 (57%) in optB88-vdW and 1.76 (52%) in RPBE. Every one was too far uphill in every method, so the methods' spread doesn't show this error. VASP repeated three of them in all but RPBE, and was a further 0.05 to 0.36 eV uphill (2% to 13% of the error). In rev-vdW-DF2, 93 differences between them of over 0.3 eV (5.1 on average) were 15% off, and 95% had the right sign. So rev-vdW-DF2 missed our pass mark (0.5 eV and 15%). For 3 that burn two precursors' ligands, the mean absolute error was 5.53 eV (8.9% of the mean size) in rev-vdW-DF2, 4.46 (7.1%) in r²SCAN+rVV10, 5.67 (9.1%) in optB88-vdW and 4.88 (7.8%) in RPBE. So rev-vdW-DF2 missed our pass mark (the same).", "Against 15 barriers of small molecules on Ru, Rh, Ir and NiAl, derived from measurements (three are those of functionals that match molecular beams, one of them RPBE), the mean absolute error was 0.41 eV (46% of the mean size) in rev-vdW-DF2, 0.50 (55%) in r²SCAN+rVV10, 0.35 (39%) in optB88-vdW and 0.16 (18%) in RPBE. On average rev-vdW-DF2 put the 7 from the gas 0.56 eV (77%) too low, the 5 splittings on the surface 0.29 eV (31%) too low and the 3 recombinations 0.28 eV (22%) too high. In rev-vdW-DF2, 29 differences between them of over 0.2 eV (0.87 on average) were 58% off, and 86% had the right sign. So rev-vdW-DF2 missed our pass mark (0.2 eV and 25%, with differences under 50% off and 85% right in sign). RPBE met it. Trends between faces are barely tested. No measured case had a halogen, a precursor or a large ligand, or was on Mo or a silicide.", "Against 9 binding energies of H, O and small molecules on Ru, Rh and Ir, derived from measurements, the mean absolute error was 0.33 eV (29% of the mean size) in rev-vdW-DF2, 0.49 (43%) in r²SCAN+rVV10, 0.33 (29%) in optB88-vdW and 0.29 (25%) in RPBE. In rev-vdW-DF2, all of them were too strong. RPBE's error is mostly that of NH₃ and two alkanes, which it binds too weakly or not at all. In rev-vdW-DF2, 7 differences between them of over 0.2 eV (0.61 on average) were 25% off, and 100% had the right sign. So rev-vdW-DF2 missed our pass mark (0.2 eV and 25%, with differences under 50% off and 85% right in sign). Trends between faces are barely tested. No measured case had a halogen, a precursor or a large ligand, or was on Mo or a compound."], "this_network": {"fragments": 80, "steps": {"with a saddle": 136, "with no saddle on their lowest proposed path": 3, "with an estimated top": 6}, "layers": 17}, "how_steps_are_given": "Each functional's list is the reaction energy and the barrier (electronic, in eV), and log10 of the rate constant per second at 200, 300 and 400 °C. All are for the bare face, and count from reactants that lie apart, so crowding changes them. A rate is the constant times each reactant's coverage, and a landing's is for one site at its dose's pressure. The bonds and the prefactor are rev-vdW-DF2's, and the prefactor goes with the electronic barrier at 300 °C. The lists of fastest steps rank only scissions, chosen transfers and desorption, and not additions or most other reverse steps, which may be faster.", "cycle": {"simulation": "rev-vdW-DF2's at 350 °C", "outcome": "self-limited growth", "its last cycle's balance for each Co atom, to two figures, without traces but with side reactions, which an endless supply of gas can make huge": "Co(acac)2(g) + 14 N2O(g) → Co(s) + 8 CO2(g) + 0.13 HCN(g) + 1.9 CO(g) + 6.9 H2(g) + 14 N2(g)", "route": "One closed route along that cycle's net flows, for one unit of Co. Others run beside it, so its net reaction needn't be the balance.", "net": {"reaction": "Co(acac)2(g) + 16 N2O(g) → Co(s) + 10 CO2(g) + 7 H2(g) + 16 N2(g)", "electronic energy, and free energy at 200, 300 and 400 °C with each gas at 1 bar, in eV": {"rev-vdW-DF2": [-34.78, -47.34, -49.52, -51.75], "r²SCAN+rVV10": [-35.49, -48.04, -50.22, -52.45], "optB88-vdW": [-36.2, -48.75, -50.93, -53.16], "RPBE": [-36.95, -49.51, -51.69, -53.92]}, "agreement": "The functionals agree on the sign at 300 °C, where they differ by up to 2.17 eV, or 4% of its mean size.", "by_other_methods": {"about": "Enthalpy at 298 K, partly from measurement. The gases and the solid's free atoms are in each method, in Gaussians, with rev-vdW-DF2's vibrations. The atoms condense by their elements' measured enthalpies of sublimation (CRC Handbook, 2000), and a compound forms from its elements in rev-vdW-DF2. It has no spin–orbit coupling, whose lowering of a heavy atom would put deposition further downhill. No rate or simulation uses it. Against the tabulated enthalpies of 12 reductions of gaseous halides and oxides by H₂, the mean absolute error was 0.46 eV (20% of the mean size) in ωB97M-V, 0.55 (23%) in ωB97M(2) and 0.35 (15%) in CCSD(T). So ωB97M-V missed our pass mark (0.5 eV and 15%). On the 26 reactions by which the slabs' methods were checked, the mean absolute error was 0.72 eV (21% of the mean size) in ωB97M-V, 0.85 (25%) in ωB97M(2) and 0.32 (9.4%) in CCSD(T). On the 3 that burn ligands, the mean absolute error was 1.68 eV (2.7% of the mean size) in ωB97M-V, 1.68 (2.7%) in ωB97M(2) and 0.32 (2.1%) in CCSD(T) (on the 1 that gave a value). No scored case had Rh or Ir. The double hybrid ωB97M(2) can break down on Ni and Co complexes: it gives 4.0 eV for Ni(CO)4 → Ni + 4 CO, over twice CCSD(T)'s 1.9. No scored case had Co.", "enthalpy_at_25_°C_eV": {"ωB97M-V": -46.75, "ωB97M(2)": -46.37}}}, "doses": [{"dose": "Co(acac)2", "sum": "Co(acac)2(g) + 4 O* → Co(s) + 4 CO2(g) + 7 H2(g) + 6 C*", "steps": [{"step": "Co(acac)2(g) → Co(acac)2*", "rev-vdW-DF2": [-2.58, 0.0, 3.7, 3.7, 3.6], "r²SCAN+rVV10": [-2.63, 0.0, 3.7, 3.7, 3.6], "optB88-vdW": [-2.51, 0.0, 3.7, 3.7, 3.6], "RPBE": [1.26, 1.26, -17.5, -15.1, -13.5]}, {"step": "Co(acac)2* → Co(CH3C(O)CHC(CH2)O)(acac)* + H*", "rev-vdW-DF2": [-0.37, 0.32, 10.5, 10.9, 11.2], "r²SCAN+rVV10": [-0.37, 0.38, 9.9, 10.4, 10.7], "optB88-vdW": [-0.29, 0.43, 9.4, 10.0, 10.4], "RPBE": [-0.11, 0.6, 7.6, 8.5, 9.1], "bonds_at_the_saddle": "C–H 1.46 Å", "log10_prefactor": 13.7}, {"step": "Co(CH3C(O)CHC(CH2)O)(acac)* → Co(acac)* + CH3C(O)CHC(CH2)O*", "note": "Its lowest proposed path only rose, with no saddle, so the barrier is a lower bound for that path.", "rev-vdW-DF2": [0.42, 0.75, 6.0, 7.2, 8.1], "r²SCAN+rVV10": [0.27, 0.29, 10.9, 11.3, 11.6], "optB88-vdW": [0.57, 0.84, 5.0, 6.5, 7.5], "RPBE": [0.26, 0.73, 6.1, 7.4, 8.2], "log10_prefactor": 13.8}, {"step": "Co(acac)* → Co(CH3C(O)CHC(CH2)O)* + H*", "rev-vdW-DF2": [-0.4, 0.44, 9.1, 9.8, 10.3], "r²SCAN+rVV10": [-0.47, 0.38, 9.8, 10.4, 10.8], "optB88-vdW": [-0.26, 0.45, 9.0, 9.7, 10.2], "RPBE": [-0.11, 0.32, 10.4, 10.9, 11.2], "bonds_at_the_saddle": "C–H 1.44 Å", "log10_prefactor": 13.7}, {"step": "Co(CH3C(O)CHC(CH2)O)* → Co* + CH3C(O)CHC(CH2)O*", "rev-vdW-DF2": [0.38, 0.68, 4.9, 6.2, 7.1], "r²SCAN+rVV10": [0.38, 0.38, 8.3, 9.0, 9.5], "optB88-vdW": [0.34, 0.62, 5.5, 6.7, 7.5], "RPBE": [0.35, 0.68, 4.8, 6.1, 7.0], "bonds_at_the_saddle": "Co–O 2.65 Å", "log10_prefactor": 12.1}, {"step": "CH3C(O)CHC(CH2)O* → CH2C(O)CHC(CH2)O* + H*", "times": "2", "rev-vdW-DF2": [-0.13, 0.78, 6.0, 7.2, 8.1], "r²SCAN+rVV10": [-0.29, 0.96, 4.1, 5.7, 6.8], "optB88-vdW": [-0.01, 0.84, 5.4, 6.7, 7.7], "RPBE": [0.14, 0.9, 4.7, 6.2, 7.2], "bonds_at_the_saddle": "C–H 1.51 Å", "log10_prefactor": 14.1}, {"step": "CH2C(O)CHC(CH2)O* → CH2C(O)CHC(CH)O* + H*", "times": "2", "rev-vdW-DF2": [0.21, 0.79, 6.2, 7.5, 8.4], "r²SCAN+rVV10": [0.13, 0.98, 4.2, 5.8, 7.0], "optB88-vdW": [0.27, 0.86, 5.5, 6.9, 7.8], "RPBE": [0.32, 0.91, 4.9, 6.4, 7.5], "bonds_at_the_saddle": "C–H 1.76 Å", "log10_prefactor": 14.5}, {"step": "CH2C(O)CHC(CH)O* → CH2C(O)CHC(C)O* + H*", "times": "2", "rev-vdW-DF2": [0.07, 0.61, 7.7, 8.7, 9.4], "r²SCAN+rVV10": [0.25, 0.79, 5.8, 7.1, 8.0], "optB88-vdW": [0.12, 0.66, 7.1, 8.2, 9.0], "RPBE": [0.15, 0.7, 6.7, 7.8, 8.7], "bonds_at_the_saddle": "C–H 1.65 Å", "log10_prefactor": 14.0}, {"step": "CH2C(O)CHC(C)O* → CH2C(O)CHCO* + C*", "times": "2", "rev-vdW-DF2": [0.25, 0.93, 4.1, 5.8, 7.0], "r²SCAN+rVV10": [0.81, 1.36, -0.5, 2.0, 3.7], "optB88-vdW": [0.25, 0.93, 4.1, 5.8, 7.0], "RPBE": [0.27, 0.91, 4.3, 6.0, 7.2], "bonds_at_the_saddle": "C–C 2.03 Å", "log10_prefactor": 14.0}, {"step": "CH2C(O)CHCO* → CHC(O)CHCO* + H*", "times": "2", "rev-vdW-DF2": [0.31, 0.81, 6.2, 7.4, 8.3], "r²SCAN+rVV10": [0.56, 1.13, 2.8, 4.6, 5.9], "optB88-vdW": [0.36, 0.87, 5.6, 6.9, 7.9], "RPBE": [0.43, 0.96, 4.6, 6.1, 7.2], "bonds_at_the_saddle": "C–H 1.77 Å", "log10_prefactor": 14.6}, {"step": "CHC(O)CHCO* → OCCHCO* + CH*", "times": "2", "rev-vdW-DF2": [-0.31, 0.33, 9.9, 10.5, 10.9], "r²SCAN+rVV10": [-0.05, 0.34, 9.7, 10.4, 10.8], "optB88-vdW": [-0.33, 0.37, 9.4, 10.1, 10.5], "RPBE": [-0.4, 0.26, 10.6, 11.0, 11.4], "bonds_at_the_saddle": "C–C 1.80 Å", "log10_prefactor": 13.3}, {"step": "OCCHCO* → CHCO* + CO*", "times": "2", "rev-vdW-DF2": [-0.78, 0.45, 9.2, 10.0, 10.6], "r²SCAN+rVV10": [-0.72, 0.51, 8.6, 9.5, 10.1], "optB88-vdW": [-0.73, 0.47, 8.9, 9.8, 10.4], "RPBE": [-0.91, 0.27, 11.1, 11.5, 11.9], "bonds_at_the_saddle": "C–C 1.73 Å", "log10_prefactor": 13.9}, {"step": "CHCO* → CO* + CH*", "times": "2", "rev-vdW-DF2": [-0.47, 0.44, 8.9, 9.7, 10.2], "r²SCAN+rVV10": [-0.01, 0.66, 6.5, 7.7, 8.5], "optB88-vdW": [-0.53, 0.42, 9.1, 9.8, 10.3], "RPBE": [-0.51, 0.37, 9.6, 10.3, 10.7], "bonds_at_the_saddle": "C–C 1.76 Å", "log10_prefactor": 13.5}, {"step": "CO* + O* → CO2*", "times": "4", "rev-vdW-DF2": [1.2, 1.43, -2.2, 0.5, 2.4], "r²SCAN+rVV10": [1.07, 1.16, 0.7, 2.8, 4.4], "optB88-vdW": [1.15, 1.41, -2.0, 0.6, 2.5], "RPBE": [0.49, 1.3, -0.8, 1.6, 3.3], "bonds_at_the_saddle": "O–C 1.59 Å", "log10_prefactor": 13.0}, {"step": "CO2* → CO2(g)", "times": "4", "rev-vdW-DF2": [0.16, 0.16, 12.5, 12.6, 12.7], "r²SCAN+rVV10": [0.23, 0.23, 11.7, 12.0, 12.1], "optB88-vdW": [0.21, 0.21, 11.9, 12.1, 12.3], "RPBE": [-0.07, 0.0, 13.0, 13.1, 13.1], "log10_prefactor": 14.0}, {"step": "CH* → C* + H*", "times": "4", "rev-vdW-DF2": [0.28, 1.03, 3.3, 5.1, 6.3], "r²SCAN+rVV10": [0.4, 1.22, 1.3, 3.4, 4.9], "optB88-vdW": [0.33, 1.09, 2.7, 4.5, 5.9], "RPBE": [0.44, 1.2, 1.6, 3.6, 5.1], "bonds_at_the_saddle": "C–H 1.66 Å", "log10_prefactor": 14.2}, {"step": "2 H* → H2*, with no saddle by assumption", "times": "7", "note": "Many starts of H2* fell apart as they relaxed on the learned potential PET-MAD, so the simulation lets it split and rejoin with no saddle, beside any path that has one. DFT didn't test that.", "reaction_energy_eV": {"rev-vdW-DF2": 0.81, "r²SCAN+rVV10": 0.94, "optB88-vdW": 0.78, "RPBE": 0.78}}, {"step": "H2* → H2(g)", "times": "7", "rev-vdW-DF2": [0.29, 0.29, 11.6, 12.0, 12.3], "r²SCAN+rVV10": [0.34, 0.34, 11.0, 11.6, 11.9], "optB88-vdW": [0.22, 0.22, 12.4, 12.7, 12.9], "RPBE": [0.02, 0.02, 13.0, 13.1, 13.1], "log10_prefactor": 14.6}, {"step": "Co* → Co(s)", "reaction_energy_eV": {"rev-vdW-DF2": -1.03, "r²SCAN+rVV10": -0.95, "optB88-vdW": -0.98, "RPBE": -0.94}}]}, {"dose": "N2O", "sum": "16 N2O(g) + 6 C* → 6 CO2(g) + 16 N2(g) + 4 O*", "steps": [{"step": "N2O(g) → N2O*", "times": "16", "rev-vdW-DF2": [-0.82, 0.0, 5.1, 5.0, 5.0], "r²SCAN+rVV10": [-0.93, 0.0, 5.1, 5.0, 5.0], "optB88-vdW": [-0.82, 0.0, 5.1, 5.0, 5.0], "RPBE": [0.28, 0.28, -1.3, -0.7, -0.3]}, {"step": "N2O* → N2* + O*", "times": "16", "rev-vdW-DF2": [-2.8, 0.04, 12.1, 12.2, 12.2], "r²SCAN+rVV10": [-2.91, 0.0, 12.9, 12.8, 12.8], "optB88-vdW": [-2.91, 0.04, 12.1, 12.2, 12.2], "RPBE": [-3.05, 0.06, 11.8, 12.0, 12.0], "bonds_at_the_saddle": "N–O 1.44 Å", "log10_prefactor": 12.5}, {"step": "N2* → N2(g)", "times": "16", "rev-vdW-DF2": [0.58, 0.58, 9.7, 10.6, 11.2], "r²SCAN+rVV10": [0.59, 0.59, 9.5, 10.5, 11.1], "optB88-vdW": [0.57, 0.57, 9.7, 10.6, 11.2], "RPBE": [0.12, 0.12, 13.0, 13.1, 13.1], "log10_prefactor": 15.7}, {"step": "C* + O* → CO*", "times": "6", "rev-vdW-DF2": [-0.54, 1.74, -5.0, -1.8, 0.5], "r²SCAN+rVV10": [-0.79, 1.6, -3.5, -0.6, 1.5], "optB88-vdW": [-0.55, 1.76, -5.2, -1.9, 0.4], "RPBE": [-0.97, 1.66, -4.1, -1.0, 1.1], "bonds_at_the_saddle": "C–O 1.80 Å", "log10_prefactor": 13.5}, {"step": "CO* + O* → CO2*", "times": "6", "values": "as above"}, {"step": "CO2* → CO2(g)", "times": "6", "values": "as above"}]}]}, "competing_reactions": {"fastest_steps_of_each_reactant_and_ligand": {"Co(acac)2*": [{"step": "Co(acac)2* → Co(CH3C(O)CHC(CH2)O)(acac)* + H*", "values": "as above"}, {"step": "Co(acac)2* + O* → Co(CH3C(O)CHC(CH2)O)(acac)* + OH*", "rev-vdW-DF2": [-0.06, 0.8, 5.3, 6.5, 7.4], "r²SCAN+rVV10": [-0.24, 0.6, 7.4, 8.2, 8.9], "optB88-vdW": [0.0, 0.84, 4.9, 6.2, 7.1], "RPBE": [0.14, 0.94, 3.7, 5.2, 6.3], "bonds_at_the_saddle": "C–H 1.45 Å, H–O 1.16 Å", "log10_prefactor": 13.5}, {"step": "Co(acac)2* → Co(acac)* + acac*", "note": "Its top isn't a converged saddle, but is held where a learned potential's was.", "rev-vdW-DF2": [0.16, 0.1, 2.2, 3.7], "r²SCAN+rVV10": [-0.04, 0.97, 2.6, 4.3, 5.5], "optB88-vdW": [0.28, 1.38, -1.8, 0.7, 2.4], "RPBE": [0.0, 1.44, -2.4, 0.2, 2.0], "log10_prefactor": 12.8}, {"step": "Co(acac)2* → Co(acac)2(g)", "rev-vdW-DF2": [2.58, 2.58, -6.7, -1.8, 1.6], "r²SCAN+rVV10": [2.63, 2.63, -7.2, -2.3, 1.2], "optB88-vdW": [2.51, 2.51, -6.0, -1.3, 2.0], "RPBE": [-1.26, 0.0, 13.0, 13.1, 13.1], "log10_prefactor": 20.8}], "N2O*": [{"step": "N2O* → N2* + O*", "values": "as above"}, {"step": "N2O* → NO* + N*", "rev-vdW-DF2": [-1.77, 0.32, 9.4, 10.0, 10.4], "r²SCAN+rVV10": [-1.06, 0.68, 5.6, 6.8, 7.7], "optB88-vdW": [-1.74, 0.32, 9.4, 10.0, 10.4], "RPBE": [-1.63, 0.38, 8.7, 9.4, 9.9], "bonds_at_the_saddle": "N–N 1.75 Å", "log10_prefactor": 12.8}, {"step": "N2O* → N2O(g)", "rev-vdW-DF2": [0.82, 0.82, 7.7, 9.2, 10.2], "r²SCAN+rVV10": [0.93, 0.93, 6.4, 8.2, 9.3], "optB88-vdW": [0.82, 0.82, 7.7, 9.2, 10.2], "RPBE": [-0.28, 0.0, 13.0, 13.1, 13.1], "log10_prefactor": 16.4}], "acac*": [{"step": "acac* → CH3C(O)CHC(CH2)O* + H*", "rev-vdW-DF2": [-0.12, 0.85, 5.8, 7.1, 8.1], "r²SCAN+rVV10": [-0.06, 0.93, 4.9, 6.4, 7.5], "optB88-vdW": [0.0, 0.94, 4.8, 6.3, 7.4], "RPBE": [0.15, 1.02, 3.9, 5.6, 6.8], "bonds_at_the_saddle": "C–H 1.54 Å", "log10_prefactor": 14.6}, {"step": "acac* + O* → CH3C(O)CHC(CH2)O* + OH*", "rev-vdW-DF2": [0.19, 1.08, 3.0, 4.8, 6.1], "r²SCAN+rVV10": [0.07, 1.05, 3.3, 5.0, 6.2], "optB88-vdW": [0.29, 1.1, 2.8, 4.6, 5.9], "RPBE": [0.4, 1.11, 2.6, 4.5, 5.8], "bonds_at_the_saddle": "C–H 1.50 Å, H–O 1.15 Å", "log10_prefactor": 14.3}]}, "the_precursor_alone": {"about": "One dose and purge of the precursor on the clean face at 400 °C, in rev-vdW-DF2's simulation.", "gases_given_off_less_taken_up_per_nm2": {"H2(g)": 16, "CO(g)": 9.0, "Co(acac)2(g)": -2.3, "CO2(g)": 0.14}, "left_on_each_nm2": {"C*": 14}, "one_of_its_routes": "Co(acac)2(g) → Co(s) + 4 CO(g) + 7 H2(g) + 6 C*", "steps": [{"step": "Co(acac)2(g) → Co(acac)2*", "values": "as above"}, {"step": "Co(acac)2* → Co(CH3C(O)CHC(CH2)O)(acac)* + H*", "values": "as above"}, {"step": "Co(CH3C(O)CHC(CH2)O)(acac)* → Co(acac)* + CH3C(O)CHC(CH2)O*", "values": "as above"}, {"step": "Co(acac)* → Co(CH3C(O)CHC(CH2)O)* + H*", "values": "as above"}, {"step": "Co(CH3C(O)CHC(CH2)O)* → Co* + CH3C(O)CHC(CH2)O*", "values": "as above"}, {"step": "CH3C(O)CHC(CH2)O* → CH2C(O)CHC(CH2)O* + H*", "times": "2", "values": "as above"}, {"step": "CH2C(O)CHC(CH2)O* → CH2C(O)CHC(CH)O* + H*", "times": "2", "values": "as above"}, {"step": "CH2C(O)CHC(CH)O* → CH2C(O)CHC(C)O* + H*", "times": "2", "values": "as above"}, {"step": "CH2C(O)CHC(C)O* → CC(O)CHCO* + CH2*", "times": "2", "rev-vdW-DF2": [0.73, 0.98, 3.9, 5.6, 6.8], "r²SCAN+rVV10": [1.36, 1.36, -0.2, 2.2, 3.9], "optB88-vdW": [0.77, 1.02, 3.5, 5.2, 6.5], "RPBE": [0.57, 1.0, 3.7, 5.4, 6.6], "bonds_at_the_saddle": "C–C 2.04 Å", "log10_prefactor": 14.2}, {"step": "CC(O)CHCO* → OCCHCO* + C*", "times": "2", "rev-vdW-DF2": [-0.1, 0.62, 6.8, 7.9, 8.6], "r²SCAN+rVV10": [0.21, 0.81, 4.8, 6.2, 7.2], "optB88-vdW": [-0.12, 0.62, 6.8, 7.9, 8.6], "RPBE": [0.04, 0.74, 5.5, 6.8, 7.7], "bonds_at_the_saddle": "C–C 1.92 Å", "log10_prefactor": 13.3}, {"step": "OCCHCO* → CHCO* + CO*", "times": "2", "values": "as above"}, {"step": "CHCO* → CO* + CH*", "times": "2", "values": "as above"}, {"step": "CO* → CO(g)", "times": "4", "rev-vdW-DF2": [1.79, 1.79, -2.8, 0.4, 2.6], "r²SCAN+rVV10": [1.69, 1.69, -1.8, 1.2, 3.3], "optB88-vdW": [1.71, 1.71, -2.0, 1.0, 3.2], "RPBE": [1.22, 1.22, 3.2, 5.3, 6.8], "log10_prefactor": 16.1}, {"step": "CH2* → CH* + H*", "times": "2", "rev-vdW-DF2": [-0.38, 0.19, 11.6, 11.9, 12.1], "r²SCAN+rVV10": [-0.24, 0.37, 9.7, 10.3, 10.7], "optB88-vdW": [-0.37, 0.22, 11.3, 11.6, 11.8], "RPBE": [-0.31, 0.25, 11.0, 11.4, 11.6], "bonds_at_the_saddle": "C–H 1.58 Å", "log10_prefactor": 13.5}, {"step": "CH* → C* + H*", "times": "4", "values": "as above"}, {"step": "2 H* → H2*, with no saddle by assumption", "times": "7", "values": "as above"}, {"step": "H2* → H2(g)", "times": "7", "values": "as above"}, {"step": "Co* → Co(s)", "values": "as above"}]}, "by_thermodynamics": {"about": "Each reactant's most favourable overall reaction by itself or with the film, whatever its rate, among the calculated solids and this network's gases, by rev-vdW-DF2's free energy at 300 °C.", "Co(acac)2": {"reaction": "Co(acac)2(g) → Co(s) + 9/2 C(s) + 2 CO2(g) + 7/2 CH4(g)", "electronic energy, and free energy at 200, 300 and 400 °C with each gas at 1 bar, in eV": {"rev-vdW-DF2": [-2.98, -6.06, -6.64, -7.2], "r²SCAN+rVV10": [-2.51, -5.58, -6.16, -6.72], "optB88-vdW": [-2.88, -5.96, -6.53, -7.1], "RPBE": [-3.25, -6.33, -6.91, -7.47]}, "agreement": "The functionals agree on the sign at 300 °C, where they differ by up to 0.75 eV, or 11% of its mean size."}, "N2O": {"reaction": "3/4 Co(s) + N2O(g) → 1/4 Co3O4(s) + N2(g)", "electronic energy, and free energy at 200, 300 and 400 °C with each gas at 1 bar, in eV": {"rev-vdW-DF2": [-2.32, -2.25, -2.23, -2.21], "r²SCAN+rVV10": [-2.92, -2.85, -2.83, -2.81], "optB88-vdW": [-2.59, -2.52, -2.5, -2.48], "RPBE": [-1.91, -1.84, -1.82, -1.8]}, "agreement": "The functionals agree on the sign at 300 °C, where they differ by up to 1.01 eV, or 43% of its mean size."}}, "decomposition_in_the_gas": {"method": "Single points in Gaussian bases in our DFT code, on PBE0-D3(BJ) structures, for the single steps that a search with the learned potential OrbMol-v2 found likeliest. Saddles have transition-state theory's rates, and bonds that break without one a ceiling, from rejoining at every collision. The rates are for 10 Pa of the vapour in 100 Pa of N2, and are forward ones alone, so less is lost where the products rejoin. Surfaces, chains and routes of several steps aren't counted, and can be far faster. Against 5 measured rates of silanes' and aluminium alkyls' eliminations at high pressure, the rates were off by a mean factor of 18.1 in ωB97M-V, 19.8 in PBE0-D3(BJ) and 86.0 in r²SCAN-D4. As free-energy barriers, in ωB97M-V, 8 differences between them of over 0.2 eV (0.68 on average) were 29% off, and 100% had the right sign. So ωB97M-V missed our pass mark (tenfold, with differences under 50% off and 85% right in sign). No transition metal's rate was checked, nor the slowing at low pressure. These rates aren't in the simulation.", "Co(acac)2": {"fastest_at_400_°C": "Co(acac)2 → Co(acac)(CH3) + CH3C(O)CHCO", "log10 of a ceiling on the calculated channels' forward rate per second at 200, 300 and 400 °C": {"ωB97M-V": [-13.3, -8.4, -4.9], "PBE0-D3(BJ)": [-13.6, -8.6, -5.1], "r²SCAN-D4": [-11.6, -6.2, -3.0], "ωB97M(2)": [-12.9, -8.0, -4.6]}}, "N2O": {"fastest_at_400_°C": "N2O → N2 + O", "doubts": ["Some of these results are doubtful; see the notes after them."], "log10 of a ceiling on the calculated channels' forward rate per second at 200, 300 and 400 °C": {"ωB97M-V": [-8.2, -5.2, -3.2], "PBE0-D3(BJ)": [-12.3, -8.5, -5.9], "r²SCAN-D4": [-14.2, -10.2, -7.3], "ωB97M(2)": [-8.5, -5.5, -3.4], "CCSD(T)": [-7.4, -4.6, -2.6]}, "notes_on_the_results": {"doubts": ["The fastest channel, N2O → N2 + O, needs a change of spin, so its real rate may be lower by many powers of ten."]}}}}, "simulated_growth": {"about": "Simulated every 25 °C. Growth is the metal's atoms a nm² in the last cycle, and counts from 0.15. It's unlimited, as in chemical vapour deposition, if it's over 30 or if a dose of the precursor by itself still deposits over a quarter as much after 200 to 1,900 s of it, on the shared steps, which lack any traps or routes that this cycle's add. That deposit may then still be changing, by tenfold or more. What one reactant deposits otherwise is named at about that share, and etching is a net loss of the metal. Such rates assume an endless supply of gas. Self-limited growth needn't be saturated, since the cycle may clear the residues that stop a reactant by itself. A window is where growth is self-limited, the metal's share of the deposit is within 9 at.% of the film's, the precursor doesn't go on depositing with its residues, and no foreign solid is named. One is named only if it's favoured at the end of every dose (in unlimited growth, of the precursor's), among the elements and the incomplete set of compounds, nearly all binary, that were calculated. The face also has to hold over one atom a nm² of each of its foreign elements, even if only in whole ligands, so a solid may be favoured within a window too. Of several, the one that gains most for each of its atoms is named, though another may be more stable. All four functionals put every checked deposition from a halide, a carbonyl or RuO4 too far uphill, by about half of its enthalpy's mean size, so a lack of growth, or etching, may be false even where they agree.", "doubt": "With no Hubbard U, rev-vdW-DF2 forms CoO from its elements with a static energy of -1.58 eV, 32% less in size than r²SCAN+rVV10's -2.33, so it may miss an oxide. The precursor's carbon has no sink in the model's main runs, so any that stays shuts the face, and limits the growth by assumption. A lack of deposition by the precursor alone, or a window's upper end, is therefore no sign that it's stable. In the other limit, if its carbon can also become graphite with no barrier, which may be too easy, the precursor alone first goes on depositing at 150 °C in rev-vdW-DF2. Only bare C atoms and chains become graphite, so any other fragments can jam the face, and delay that by over 100 K. Each functional takes free Co(acac)2 at its own lowest spin, with 1 unpaired electron in rev-vdW-DF2, but 3 in r²SCAN+rVV10. On the face they all began from rev-vdW-DF2's spin, so one that favours another may bind it too weakly, by up to several tenths of an eV. Near or below the simulated amounts of C*, DFT's layers rebuild the face or react, so their saturation is unsure, and a real face may go on reacting. Whether rev-vdW-DF2 has a window rests on which adsorbates are assumed to crowd each other.", "rev-vdW-DF2": {"outcomes": {"50 to 200 °C": "no growth of Co, with solid C favoured", "225 to 250 °C": "self-limited growth, with solid C favoured", "275 to 650 °C": "self-limited growth"}, "°C": [100, 150, 200, 250, 300, 350, 400], "Co in a cycle": [0, 0, 0, 1.7, 2.4, 2.4, 2.6], "Co from the precursor alone, with no sink for its carbon": [0, 0, 0, 0, 0, 0, 0], "Co from the precursor alone, if its residues can form solids, and its carbon graphite, with no barrier": [0, 0.22, 7.0, 100, 940, 5800, 26000], "C left in broken ligands by its first dose": [12, 12, 14, 14, 14, 14, 14], "at_200_°C_where_the_cycles_give_no_growth": {"left_on_each_nm2": {"O*": 12, "CoO(acac)*": 2.6}, "most_limiting_step": "The face is still slowly filling with C and O, of which the doses remove less than they bring."}}, "r²SCAN+rVV10": {"outcomes": {"50 to 150 °C": "no growth of Co, with solid C favoured", "175 to 250 °C": "self-limited growth, with solid C favoured", "275 to 650 °C": "self-limited growth"}, "°C": [100, 150, 200, 250, 300, 350, 400], "Co in a cycle": [0, 0, 1.0, 1.6, 2.0, 1.9, 1.8], "Co from the precursor alone, with no sink for its carbon": [0, 0, 0, 0, 0, 0, 0], "Co from the precursor alone, if its residues can form solids, and its carbon graphite, with no barrier": [0, 0.0071, 0.5, 5.6, 33, 21, 8.0], "earlier_cycles_that_did_grow_where_the_last_doesn't,_if_ten_or_more": {"150 °C": 12}, "C left in broken ligands by its first dose": [12, 12, 13, 12, 12, 11, 9.0], "at_150_°C_where_the_cycles_give_no_growth": {"left_on_each_nm2": {"O*": 7.2, "C*": 3.0, "CHCC*": 2.5, "CoO(acac)*": 0.77}, "most_limiting_step": "The face is still slowly filling with O, of which the doses remove less than they bring."}}, "optB88-vdW": {"outcomes": {"50 to 175 °C": "no growth of Co, with solid C favoured", "200 °C": "no growth of Co, with solid Co3O4 favoured", "225 to 250 °C": "self-limited growth, with solid C favoured", "275 to 650 °C": "self-limited growth"}, "°C": [100, 150, 200, 250, 300, 350, 400], "Co in a cycle": [0, 0, 0, 1.9, 2.4, 2.4, 2.6], "Co from the precursor alone, with no sink for its carbon": [0, 0, 0, 0, 0, 0, 0], "Co from the precursor alone, if its residues can form solids, and its carbon graphite, with no barrier": [0.017, 0.68, 18, 220, 1300, 1200, 58], "C left in broken ligands by its first dose": [11, 11, 14, 14, 13, 13, 14], "at_200_°C_where_the_cycles_give_no_growth": {"left_on_each_nm2": {"O*": 12, "CoO(acac)*": 2.6}}}, "RPBE": {"outcomes": {"50 to 650 °C": "no growth of Co"}, "°C": [100, 150, 200, 250, 300, 350, 400], "Co in a cycle": [0, 0, 0, 0, 0, 0, 0], "Co from the precursor alone, with no sink for its carbon": [0, 0, 0, 0, 0, 0, 0], "Co from the precursor alone, if its residues can form solids, and its carbon graphite, with no barrier": [0, 0, 0, 0, 0, 0, 0], "C left in broken ligands by its first dose": [0, 0, 0, 0, 0, 0, 0], "at_400_°C_where_the_cycles_give_no_growth": {"left_on_each_nm2": {"O*": 5.6}}}, "rev-vdW-DF2, if every adsorbate crowds every other": {"50 to 200 °C": "no growth of Co, with solid C favoured", "225 to 650 °C": "no growth of Co, with solid Co3O4 favoured"}}, "one_simulated_cycle": {"about": "Cycle 4 of rev-vdW-DF2's simulation at 350 °C, on each nm². Only the largest amounts are given.", "doses": [{"dose": "Co(acac)2", "gases_given_off_less_taken_up": {"H2(g)": 17, "CO2(g)": 5.9, "CO(g)": 4.3, "Co(acac)2(g)": -2.4, "HCN(g)": 0.31, "H2O(g)": 0.07}, "left_after_its_purge": {"C*": 14, "O*": 4.4, "C2*": 0.089}}, {"dose": "N2O", "gases_given_off_less_taken_up": {"N2O(g)": -34, "N2(g)": 33, "CO2(g)": 13, "CO(g)": 0.24, "NO(g)": 0.014}, "left_after_its_purge": {"O*": 11, "CN*": 0.31}}]}, "simulated_window_up_to_400_°C": {"rev-vdW-DF2": "275 to 400 °C", "r²SCAN+rVV10": "275 to 400 °C", "optB88-vdW": "275 to 400 °C", "RPBE": "none", "agreement": "The functionals disagree on whether there is one.", "rev-vdW-DF2, if every adsorbate crowds every other": "none", "what the precursor's own deposition leaves of each window if its carbon can also become graphite with no barrier": {"rev-vdW-DF2": "none", "r²SCAN+rVV10": "none", "optB88-vdW": "none"}, "caveat": "Within rev-vdW-DF2's window, a long dose of the precursor by itself favours solid C. It might go on decomposing on that solid, which the model can't show, so a real window may end far lower.", "solids_within_a_cycle": "At 350 °C rev-vdW-DF2 favours solid C after Co(acac)2, by 0.83 eV an atom; and Co3O4 after N2O, by 0.19 eV an atom. The model keeps such atoms on top, for another dose to remove, so a real film may be less pure, or that solid.", "self-limited growth, without the window's other conditions": {"rev-vdW-DF2": "225 to 400 °C", "r²SCAN+rVV10": "175 to 400 °C", "optB88-vdW": "225 to 400 °C", "RPBE": "none"}}}